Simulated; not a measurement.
{"formula": "NaP", "space_group": "P2_12_12_1", "property": "Raman spectrum", "method": {"name": "harmonic modes at Γ, from force constants, Born charges and Raman tensors by perturbation theory in r²SCAN, with Placzek's formula for a powder's areas at 532 nm and 300 K, off resonance", "program": "The DFT code, with our own scripts for the modes, their symmetries and their areas", "known_error": "In our tests on 40 insulators, half of 110 measured Raman lines were met within 1.4%, and nine in ten within 7%; the line of largest area was the one that is measured strongest in 8 of 10 crystals (whose spectra we took from memory), and no efficiency was set against a measured one."}, "notes": ["Strongest means of largest area. Widths aren't calculated, and a narrow line may stand taller.", "Only a few kinds of bond are examined in naming a mode's motion, so it may also stretch others.", "Polar modes are given at their transverse frequencies, with only the Raman area that is scattered within about 15 cm⁻¹ of those. Their longitudinal and oblique waves scatter at other frequencies, and are left out of the lines, the total and the shares.", "Stability away from Γ wasn't calculated.", "The remaining notes are on the crystal's structure and ground state.", "The gap in r²SCAN is typically 20 to 30% too narrow, by our tests."], "caution": "Some of these results are doubtful; see the notes after them.", "values": {"lines_allowed_by_symmetry": 45, "strongest_line_cm-1": 356, "strongest_line_percent_of_area": 15, "strongest_line_efficiency_1e-9_per_cm_per_sr": 560, "total_efficiency_1e-9_per_cm_per_sr": 3700, "lines": [{"frequency_cm-1": 51, "symmetry": "B1", "area_percent_of_strongest": "<1", "kinetic_energy_and_motion": "P 59%, Na 41%"}, {"frequency_cm-1": 59, "symmetry": "A", "area_percent_of_strongest": 21, "kinetic_energy_and_motion": "Na 90%"}, {"frequency_cm-1": 66, "symmetry": "B2", "area_percent_of_strongest": "<1", "kinetic_energy_and_motion": "Na 80%, P 20%"}, {"frequency_cm-1": 82, "symmetry": "A", "area_percent_of_strongest": 50, "kinetic_energy_and_motion": "P 78%, Na 22%"}, {"frequency_cm-1": 99, "symmetry": "B3", "area_percent_of_strongest": 95, "kinetic_energy_and_motion": "P 56%, Na 44%"}, {"frequency_cm-1": 99, "symmetry": "A", "area_percent_of_strongest": 14, "kinetic_energy_and_motion": "P 56%, Na 44%"}, {"frequency_cm-1": 104, "symmetry": "B3", "area_percent_of_strongest": 8, "kinetic_energy_and_motion": "Na 69%, P 31%"}, {"frequency_cm-1": 117, "symmetry": "B1", "area_percent_of_strongest": "<1", "kinetic_energy_and_motion": "Na 87%"}, {"frequency_cm-1": 123, "symmetry": "A", "area_percent_of_strongest": 5, "kinetic_energy_and_motion": "Na 89%"}, {"frequency_cm-1": 126, "symmetry": "B2", "area_percent_of_strongest": 1, "kinetic_energy_and_motion": "Na 74%, P 26%"}, {"frequency_cm-1": 137, "symmetry": "A", "area_percent_of_strongest": 2, "kinetic_energy_and_motion": "Na 92%"}, {"frequency_cm-1": 137, "symmetry": "B1", "area_percent_of_strongest": 2, "kinetic_energy_and_motion": "Na 75%, P 25%"}, {"frequency_cm-1": 141, "symmetry": "B3", "area_percent_of_strongest": 13, "kinetic_energy_and_motion": "Na 98%"}, {"frequency_cm-1": 141, "symmetry": "B2", "area_percent_of_strongest": 11, "kinetic_energy_and_motion": "Na 92%"}, {"frequency_cm-1": 154, "symmetry": "B1", "area_percent_of_strongest": "<1", "kinetic_energy_and_motion": "Na 90%"}, {"frequency_cm-1": 155, "symmetry": "B2", "area_percent_of_strongest": "<1", "kinetic_energy_and_motion": "P 69%, Na 31%"}, {"frequency_cm-1": 162, "symmetry": "A", "area_percent_of_strongest": 10, "kinetic_energy_and_motion": "Na 78%, P 22%"}, {"frequency_cm-1": 167, "symmetry": "B3", "area_percent_of_strongest": 3, "kinetic_energy_and_motion": "Na 97%"}, {"frequency_cm-1": 168, "symmetry": "B1", "area_percent_of_strongest": 3, "kinetic_energy_and_motion": "Na 76%, P 24%"}, {"frequency_cm-1": 171, "symmetry": "B3", "area_percent_of_strongest": 2, "kinetic_energy_and_motion": "Na 71%, P 29%"}, {"frequency_cm-1": 173, "symmetry": "B2", "area_percent_of_strongest": 6, "kinetic_energy_and_motion": "Na 86%"}, {"frequency_cm-1": 175, "symmetry": "B1", "area_percent_of_strongest": 5, "kinetic_energy_and_motion": "Na 77%, P 23%"}, {"frequency_cm-1": 177, "symmetry": "A", "area_percent_of_strongest": 55, "kinetic_energy_and_motion": "Na 85%"}, {"frequency_cm-1": 181, "symmetry": "B2", "area_percent_of_strongest": 6, "kinetic_energy_and_motion": "Na 73%, P 27%"}, {"frequency_cm-1": 183, "symmetry": "B2", "area_percent_of_strongest": 2, "kinetic_energy_and_motion": "Na 88%"}, {"frequency_cm-1": 189, "symmetry": "B3", "area_percent_of_strongest": 54, "kinetic_energy_and_motion": "Na 52%, P 48%"}, {"frequency_cm-1": 197, "symmetry": "B3", "area_percent_of_strongest": 8, "kinetic_energy_and_motion": "Na 64%, P 36%"}, {"frequency_cm-1": 205, "symmetry": "A", "area_percent_of_strongest": 8, "kinetic_energy_and_motion": "P 59%, Na 41%"}, {"frequency_cm-1": 205, "symmetry": "B1", "area_percent_of_strongest": 2, "kinetic_energy_and_motion": "Na 68%, P 32%"}, {"frequency_cm-1": 213, "symmetry": "A", "area_percent_of_strongest": 6, "kinetic_energy_and_motion": "P 60%, Na 40%"}, {"frequency_cm-1": 229, "symmetry": "B3", "area_percent_of_strongest": "<1", "kinetic_energy_and_motion": "Na 59%, P 41%"}, {"frequency_cm-1": 248, "symmetry": "B2", "area_percent_of_strongest": 14, "kinetic_energy_and_motion": "P 88%"}, {"frequency_cm-1": 248, "symmetry": "B1", "area_percent_of_strongest": 6, "kinetic_energy_and_motion": "P 84%, Na 16%"}, {"frequency_cm-1": 259, "symmetry": "B1", "area_percent_of_strongest": 12, "kinetic_energy_and_motion": "P 75%, Na 25%"}, {"frequency_cm-1": 260, "symmetry": "B2", "area_percent_of_strongest": 8, "kinetic_energy_and_motion": "P 80%, Na 20%"}, {"frequency_cm-1": 265, "symmetry": "B3", "area_percent_of_strongest": 17, "kinetic_energy_and_motion": "P 99%"}, {"frequency_cm-1": 276, "symmetry": "A", "area_percent_of_strongest": 40, "kinetic_energy_and_motion": "P 87%"}, {"frequency_cm-1": 351, "symmetry": "B3", "area_percent_of_strongest": 24, "kinetic_energy_and_motion": "P 99%; stretches P–P"}, {"frequency_cm-1": 356, "symmetry": "A", "area_percent_of_strongest": 100, "kinetic_energy_and_motion": "P 96%; stretches P–P"}, {"frequency_cm-1": 372, "symmetry": "B2", "area_percent_of_strongest": 8, "kinetic_energy_and_motion": "P 99%; stretches P–P"}, {"frequency_cm-1": 378, "symmetry": "B1", "area_percent_of_strongest": "<1", "kinetic_energy_and_motion": "P 98%; stretches P–P"}, {"frequency_cm-1": 386, "symmetry": "A", "area_percent_of_strongest": 40, "kinetic_energy_and_motion": "P 99%; stretches P–P"}, {"frequency_cm-1": 387, "symmetry": "B3", "area_percent_of_strongest": 2, "kinetic_energy_and_motion": "P 99%; stretches P–P"}, {"frequency_cm-1": 396, "symmetry": "B2", "area_percent_of_strongest": "<1", "kinetic_energy_and_motion": "P 99%; stretches P–P"}, {"frequency_cm-1": 396, "symmetry": "B1", "area_percent_of_strongest": "<1", "kinetic_energy_and_motion": "P 99%; stretches P–P"}], "optical_modes_by_where_symmetry_allows_them": {"Raman": "12A", "Raman and infrared": "11B1 + 11B2 + 11B3"}, "mean_electronic_permittivity": 7.0}, "structure": {"cell": {"a": 5.605, "b": 6.02, "c": 10.084}, "sites": [["Na", "4a", 0.1149, 0.1125, 0.4185], ["Na", "4a", 0.1557, 0.3349, 0.7843], ["P", "4a", 0.1121, 0.5566, 0.5338], ["P", "4a", 0.1543, 0.1798, 0.1166]], "relaxed_in": "r²SCAN", "starting_structure": "a measured one from the Crystallography Open Database"}, "ground_state": {"method": "r²SCAN", "program": "dft", "energy_above_hull_meV_per_atom": 0, "magnetic_order": "none"}, "notes_on_the_results": {"notes": ["The line at 99 cm⁻¹ is 95% as strong as the strongest, so a small error could make them change places.", "In the vibration at 356 cm⁻¹, with the largest move of an atom taken as 0.1 Å, the first-order changes of length include 0.00 to +0.17 Å for P–P (2.22 to 2.25 Å long, and changing most at 2.25) and −0.12 to +0.08 Å for Na–P (2.87 to 3.08 Å long, and changing most at 2.87).", "For the three strongest lines, the sites with at least 15% of the kinetic energy are: P1 (57%) and P2 (39%) in the A line at 356 cm⁻¹; Na2 (38%), P2 (30%) and P1 (27%) in the B3 line at 99 cm⁻¹; Na2 (54%) and Na1 (31%) in the A line at 177 cm⁻¹. An element's sites are numbered in the structure's order.", "With a least direct gap of only 1.23 eV in r²SCAN, the Raman strengths are rough, and in our test a gap of 1.2 eV gave ZnO the wrong strongest line. They grow fast as a gap narrows, so any error in the gap shows in them, and a laser of 2.33 eV that is near the real gap, or above it, gives other strengths, by resonance."]}, "run_times": {"this_property": ["r²SCAN DFPT Γ-point phonons, permittivity and Born charges with their ground state (16 atoms, 64 k-points, further k-points of its own for the field's response): 80 s on 16 vCPUs (AMD EPYC).", "r²SCAN DFPT Raman tensors and χ⁽²⁾ with their ground state (16 atoms, 48 k-points, 224-point k-mesh for the density and further k-points of its own for the field's response): 3.8 min on 16 vCPUs (AMD EPYC).", "Together these used 82 vCPU-minutes."]}}